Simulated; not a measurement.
{"formula": "V6MoRu5", "space_group": "Cmmm", "property": "magnetocrystalline anisotropy and orbital moments", "method": {"name": "r²SCAN with spin–orbit coupling, in the projected form, by second variation, summed by tetrahedra, without the spins' canting", "program": "dft", "known_error": "On 20 ferromagnetic metals in our tests, given their measured structures and orders, it had the measured easy direction for 16 and the anisotropy constant within a factor of two for 10, but another order can reverse its sign. r²SCAN has no unique form for spins that can tilt. On 60 random magnets with small cells, in the DFT code but with smearing, older PAW data and coarser k-meshes, the spin–orbit part in its multicollinear form, which we trust less, differed from the projected form's by a median of 21%, and had the other sign for 6."}, "notes": ["The anisotropy is for 0 K, and includes the dipolar energy. We haven't tested the orbital moments against measurements.", "An element's sites are numbered as they come in the structure.", "The remaining notes are on the crystal's structure and ground state.", "r²SCAN can give a metal moments that are too large, or that the real one lacks, and can choose the wrong order."], "caution": "Some of these results are doubtful; see the notes after them.", "values": {"anisotropy_constant_MJ_per_m3": 0.0018, "anisotropy_energy_meV_per_magnetic_atom": 0.0003, "easy_axis": "a", "hard_axis": "b", "direction_is_clear_of_the_k_point_error": false, "spin_magnetisation_T": 0.22, "orbital_moments_μB": {"spins along a": {"V1": -0.005, "V2": -0.008, "Ru1": 0.012, "Ru2": 0.013, "Ru3": 0.013}, "spins along c": {"V1": -0.009, "V2": -0.007, "Ru1": 0.015, "Ru2": 0.012, "Ru3": 0.011}}}, "structure": {"cell": {"a": 4.241, "b": 12.755, "c": 6.004}, "sites": [["V", "4k", 0, 0, 0.2483], ["V", "8n", 0, 0.3354, 0.2488], ["Mo", "2b", 0.5, 0, 0], ["Ru", "2c", 0.5, 0, 0.5], ["Ru", "4i", 0, 0.1696, 0], ["Ru", "4j", 0, 0.1682, 0.5]], "relaxed_in": "r²SCAN", "starting_structure": "a calculated one from the Alexandria database"}, "ground_state": {"method": "r²SCAN", "program": "dft", "energy_above_hull_meV_per_atom": 7, "magnetic_order": "ferromagnetic"}, "notes_on_the_results": {"notes": ["Spin–orbit coupling is added to the collinear state by second variation. In r²SCAN the spin moments within atomic spheres are V1 0.71, V2 0.65, Mo −0.34, Ru1 −0.23, Ru2 −0.20, Ru3 −0.16 μB. The magnetic atoms are taken to be those of V1 and V2.", "The easiest direction comes out as a. Spins along c cost 0.0003 meV per magnetic atom more, and along b, the hardest, 0.0073. The barrier between the first two is K = 0.0018 MJ/m³, to within about 0.0311 from the k-points and how they are summed. K is too near its error, so which direction is easier isn't settled.", "In meV per magnetic atom, the energy along c less that along a is made of −0.0014 from spin–orbit coupling in second variation with smearing, +0.0017 from removing the smearing and −0.0001 from the dipolar fields between the atoms (without a sample's shape). Half the change in each element's spin–orbit energy is V −0.0005, Mo +0.0029, Ru −0.0030. That splits what two elements cause together equally between them, and would add up to the first part if second order were exact. Here the shares add up to −0.0006, which is far from it, so they are at best a rough guide to which element causes the anisotropy.", "Orbital moments are means over a site's atoms, projected on orthogonalised (Löwdin) atomic orbitals, in second variation, and positive where parallel to the atom's spin.", "The anisotropy field 2|K|/M would be 0.0204 T and the hardness 0.22, but no field, magnetic hardness or energy product is given as a value, since K's sign isn't settled.", "The elements' parts nearly cancel, so second variation may be far off a self-consistent result.", "The dipolar part is summed over the spin density of the run without spin–orbit coupling. It leaves out each atom's field on itself, taking an atom to be all the points that lie nearest to it.", "In its projected form, r²SCAN sees the spin density only along the direction that is being tested, so a tilt of the spins away from that direction has no exchange field. Symmetry lets the spins cant when they lie along some of these directions. The projected form leaves out the energy of that canting, which can exceed the whole anisotropy, and reverse its sign.", "The finest k-mesh has 2,400 points. The directions' energies are summed on it by tetrahedra, which have no smearing but converge more slowly with the k-mesh. The density, the spin and orbital moments and the elements' shares have a Gaussian smearing of 0.1 eV. The PAW data and the cutoff, of 495 eV, are the defaults of the DFT code."]}, "run_times": {"this_property": ["r²SCAN single point (12 atoms, 300 k-points, spin-polarised): 32 s on 8 vCPUs (Intel Xeon).", "NumPy and SciPy, dipolar sum over the spin density: 7 s on 8 vCPUs (Intel Xeon).", "r²SCAN single point with force-theorem magnetic anisotropy, continued from the converged state (12 atoms, 300 k-points, 2,400-point k-mesh for the non-self-consistent bands, spin-polarised): 8.3 min on 8 vCPUs (Intel Xeon).", "Together these used 71 vCPU-minutes."]}}